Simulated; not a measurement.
{"title": "The resistivity that dilute Si adds to Mo", "method": "Plane-wave PAW DFT in our DFT code, at 570 eV with a Fermi–Dirac smearing of 0.1 eV. In a small cell of 64 sites, r²SCAN relaxed each defect from one or more shaken starts with no symmetry, and the lowest end was searched for lower electronic and magnetic states in each functional but LAK, which is run without spin, and only where r²SCAN finds no moment. A moment that gains under 0.01 eV is dropped. That form, and up to two within 0.2 eV of it, were then relaxed with their symmetry held in a large cell of 216 sites at the crystal's own lattice, which chose between them. The resistivity is that of a lone defect in the infinite metal, to all orders in the large cell's self-consistent potential (on 4×4×4 k-points), and is averaged over its equivalent sites and orientations. One at.% is one defect for each 100 of the crystal's atoms. PBEsol, RPBE and LAK take the same structure, scaled to their own volume of the crystal. It's the cold, dilute limit, with no phonons, clusters or Kondo effect, and with no spin–orbit coupling unless that is named.", "our tests": "In our r²SCAN tests on about ten symmetric defects in six good metals, a denser mesh or a smearing of 0.04 eV changed the resistivity by at most 2%, and a cell of half the size by at most 4% (or 5% for one very weak scatterer). On 28 impurities' places, about twice as many fresh starts of the same kinds found nothing lower by more than about 0.01 eV, but other kinds of start often did. The functionals' spread is no bound on the error. Where H, B, C, N, O, F, P, S, Cl or Ar stands for a host atom, it was also searched from farther off that site. That found a lower form or pair at about one site in five, as their records say. Other guests had that search only in a few roomy hosts. About 600 of the searched sites also had a wider search in VASP, which led to a still lower form or pair at about 4% of them, so some of the rest probably have one too.", "lab check": "This method passed its lab check on elemental metals. The main method differed from the measured residual resistivities of 67 solutes and vacancies, in 12 elemental metals, by 30% on average, where our limit for passing is 35%. The 6 vacancies were off by a factor of 1.6 on average (5 too high), and the 12 solutes in cobalt by a factor of 1.6 on average (11 too low). The worst was a magnetic solute, too low by a factor of 4.9 in r²SCAN, but within a quarter in three other functionals. The main method differed from 6 less certain values, among them Ru's only two, by a factor of 2.3 on average. We found no measurement for Rh, Ir or a compound.", "host": {"formula": "Mo", "structure": "bcc", "space group": "Im-3m (229)", "a, b and c in r²SCAN, Å": [3.151, 3.151, 3.151]}, "defects": [{"defect": "Si on the Mo site", "the added resistivity in the dilute limit, in µΩ·cm per at.%, as a mean over directions": {"r²SCAN": 6.15, "PBEsol": 5.59, "RPBE": 5.98, "LAK": 7.14}, "the methods' range, as % of their mean": 25, "that resistivity from the small cell, in r²SCAN": {"relaxed": 6.15, "with the host's atoms left on their sites": 6.07}, "the relaxed defect, in r²SCAN": {"nearest atoms' distances from it, Å (and those of their sites in the perfect crystal)": ["8 Mo at 2.74 (2.73)", "6 Mo at 3.11 (3.15)"], "largest move of a host atom, Å": 0.04, "swelling of the crystal at a fixed number of sites, Å³, from the stress": -3.6, "Bader charge, e": -0.56}, "search": {"starts": 1}}], "series": ["The resistivity of Si in place of an atom in conductors for wiring", "The resistivity of foreign atoms on the Mo site of Mo"], "structures, in r²SCAN": {"crystal": {"primitive vectors, Å": [[-1.5755, 1.5755, 1.5755], [1.5755, -1.5755, 1.5755], [1.5755, 1.5755, -1.5755]], "atoms, Å": ["Mo 0 0 0"], "supercell, in primitive vectors": [[6, 0, 0], [0, 6, 0], [0, 0, 6]]}, "Si on the Mo site": {"place in the crystal, Å": [0.0, 0.0, 0.0], "nearest atoms, from there": ["Si 0 0 0", "Mo 1.58 1.58 -1.58", "Mo -1.58 -1.58 1.58", "Mo 1.58 -1.58 1.58", "Mo -1.58 1.58 -1.58", "Mo -1.58 1.58 1.58", "Mo 1.58 1.58 1.58", "Mo 1.58 -1.58 -1.58", "Mo -1.58 -1.58 -1.58", "Mo 3.109 0 0", "Mo -3.109 0 0", "Mo 0 3.109 0", "Mo 0 0 3.109", "Mo 0 -3.109 0", "Mo 0 0 -3.109", "Mo 0 -3.153 3.153", "Mo 0 3.153 -3.153", "Mo -3.153 0 3.153", "Mo 3.153 3.153 0", "Mo 3.153 0 3.153", "Mo -3.153 3.153 0", "Mo 0 3.153 3.153", "Mo 0 -3.153 -3.153", "Mo 3.153 0 -3.153", "Mo 3.153 -3.153 0", "Mo -3.153 0 -3.153", "Mo -3.153 -3.153 0"]}}, "run_times": ["r²SCAN relaxation of the perfect crystal in our DFT code (1 atoms): 5 s on 8 vCPUs (AMD EPYC).", "r²SCAN relaxations from several starts, without symmetry, in our DFT code (64 atoms): 463 s on 16 vCPUs (AMD EPYC).", "r²SCAN search for lower electronic states in our DFT code (64 atoms): 862 s on 16 vCPUs (AMD EPYC).", "PBEsol stresses of the perfect crystal, for its volume, in our DFT code (1 atoms): 10 s on 8 vCPUs (AMD EPYC).", "PBEsol search for lower electronic states in our DFT code (64 atoms): 150 s on 16 vCPUs (AMD EPYC).", "RPBE stresses of the perfect crystal, for its volume, in our DFT code (1 atoms): 6 s on 8 vCPUs (AMD EPYC).", "RPBE search for lower electronic states in our DFT code (64 atoms): 191 s on 16 vCPUs (AMD EPYC).", "r²SCAN relaxation in our DFT code (216 atoms): 165 s on 16 vCPUs (AMD EPYC).", "r²SCAN residual resistivity in our DFT code, 3 runs (64 to 216 atoms): 64 to 444 s each on 16 vCPUs (AMD EPYC).", "PBEsol residual resistivity in our DFT code (216 atoms): 390 s on 16 vCPUs (AMD EPYC).", "RPBE residual resistivity in our DFT code (216 atoms): 420 s on 16 vCPUs (AMD EPYC).", "LAK stresses of the perfect crystal, for its volume, in our DFT code (1 atoms): 7 s on 8 vCPUs (AMD EPYC).", "LAK residual resistivity in our DFT code (216 atoms): 472 s on 16 vCPUs (AMD EPYC).", "r²SCAN single point on the perfect supercell in our DFT code, 2 runs (64 to 216 atoms): 11 to 58 s each on 16 vCPUs (AMD EPYC).", "PBEsol single point on the perfect supercell in our DFT code (216 atoms): 51 s on 16 vCPUs (AMD EPYC).", "RPBE single point on the perfect supercell in our DFT code (216 atoms): 58 s on 16 vCPUs (AMD EPYC).", "r²SCAN stresses of the perfect crystal, for its volume, in our DFT code (1 atoms): 6 s on 8 vCPUs (AMD EPYC)."]}